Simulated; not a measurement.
{"formula": "SrZnCoF6", "space_group": "P-31c", "property": "lattice thermal conductivity", "of": {"temperature_K": 600}, "method": {"name": "the phonons' Boltzmann equation with three-phonon, four-phonon and isotope scattering but none by spins, and wave-like tunnelling between branches, on forces from r²SCAN+U", "program": "The DFT code, phono3py 4.13 and FourPhonon 1.3, with our own scripts for the force constants", "known_error": "In our tests near 300 K, some in PBEsol, crystals that were too anharmonic for this method or had imaginary modes came out at 0.3 to 4 times the measured value."}, "notes": ["The crystal is taken as perfectly ordered, and any mixing of its elements on one kind of site, as in a solid solution, would usually lower the conductivity, and greatly if their masses differ widely.", "The forces are those of the ferromagnetic state that was calculated, at 0 K. Heat that the spins carry is left out, and so is their scattering of phonons. That scattering would lower the lattice's part, above all where the spins are disordered. In our test at 300 K, MnF₂, MnO and MnTe, and NiO and Fe₂O₃ with a U, came out at 0.7 to 1.4 times their measured conductivities, but Cr₂O₃ at 3.4 times.", "Wavevectors q are in the reciprocal axes of the conventional cell.", "The remaining notes are on the crystal's structure and ground state.", "In our tests on five chlorides and bromides, the gap in r²SCAN with a U was up to 1.5 eV too narrow. We have tested no fluoride, whose gap may be several eV too narrow.", "r²SCAN+U can choose the wrong magnetic order, or give one to a crystal that really has none."], "caution": "Some of these results are doubtful; see the notes after them.", "values": {"conductivity_W_per_m_K": null}, "structure": {"cell": {"a": 5.343, "c": 10.37}, "sites": [["Sr", "2b", 0, 0, 0], ["Zn", "2c", "1/3", "2/3", 0.25], ["Co", "2d", "2/3", "1/3", 0.25], ["F", "12i", -0.0018, 0.3602, 0.6434]], "relaxed_in": "r²SCAN+U (U = 2.3 eV on Co)", "starting_structure": "a calculated one from the Alexandria database"}, "ground_state": {"method": "r²SCAN+U", "program": "dft", "energy_above_hull_meV_per_atom": 21, "magnetic_order": "ferromagnetic", "kind_of_order_is_decided_in_this_method": false}, "notes_on_the_results": {"notes": ["The conductivity isn't settled, since in displacements as large as thermal motion's at 600 K the cubic forces are 35.1% of the harmonic ones, and we trust force constants of the lattice at rest only up to 30%. The fitted force constants give no imaginary phonon.", "Its phonons' widths are on average 9.0% of their frequencies, where we trust this perturbation theory only up to 8%. The solution itself came to 1.84 W/(m K), as a mean over directions. That and the figures below may be far off, and count as no values. In our tests, crystals that were too anharmonic mostly came out at 0.4 to 0.9 times their measured conductivities, but CuI at 4 times. The force constants were fitted to the forces in 78 randomly displaced supercells, with Born charges found by perturbation theory with PBEsol+U, on the crystal as relaxed in that, with a U of 3.32 eV on Co.", "By direction, the solution came to 1.98 W/(m K) in the plane of a and b, and 1.55 along c.", "The heat capacity is 2.81 MJ/(m³ K). In displacements as large as classical thermal motion's, the cubic forces are 35% of the harmonic ones. The strongest bonds set that figure, which says little of a loosely held atom. Over all the modes, most of which carry little heat, the phonons' widths are on average 9.0% of their frequencies. Four-phonon collisions make 20% of the scattering of those that carry the heat.", "Half of the heat is carried by phonons below 50 cm⁻¹, and nine tenths below 137, in a spectrum that reaches 464. Half is carried by free paths of over 7.5 nm, in modes that hold 0.85% of the heat capacity. Half is carried by phonons that are faster than 2.5 km/s, and half by those that live longer than 3.0 ps. These medians follow whichever modes still carry the heat, so more scattering can raise them.", "By frequency, in steps of 25 cm⁻¹ from zero, the shares of the heat are 11, 39, 23, 10, 6, 4, 1, 1 and 2%, with 4% above 225. By branch, counted from the lowest at each wavevector, the first 6 carry 21, 24, 18, 7, 5 and 4%, and the other 48 together 21%.", "These are the 8 modes with the largest shares of the heat on this mesh of 405 wavevectors, each with its number of equivalent wavevectors, its frequency, speed and lifetime, and their joint share: branch 3 at q = (1/9, 0, 0), ×6, 41 cm⁻¹, 5.1 km/s, 7.3 ps, 6.8%; branch 1 at q = (1/9, 0, 1/5), ×12, 22 cm⁻¹, 2.5 km/s, 17 ps, 6.1%; branch 2 at q = (1/9, 0, 1/5), ×12, 26 cm⁻¹, 3.1 km/s, 10 ps, 5.8%; branch 2 at q = (1/9, 0, 0), ×6, 26 cm⁻¹, 3.1 km/s, 13 ps, 4.5%; branch 3 at q = (1/9, 0, 1/5), ×12, 52 cm⁻¹, 4.7 km/s, 3.4 ps, 4.3%; branch 2 at q = (1/9, 0, 2/5), ×12, 43 cm⁻¹, 3.4 km/s, 4.0 ps, 2.1%; branch 2 at q = (2/9, 0, 1/5), ×12, 48 cm⁻¹, 3.2 km/s, 4.2 ps, 2.0%; branch 1 at q = (1/9, 0, 0), ×6, 16 cm⁻¹, 1.9 km/s, 14 ps, 1.9%. The modes nearest Γ also stand for the longer waves that the mesh misses, so their shares, and those of the lowest frequencies, depend on the mesh. The four-phonon rates are sampled at random, so the lifetime and share of a mode that is scattered mostly that way can be far off.", "It would be 19% higher without four-phonon scattering, the same with one isotope of each element, and the same by relaxation times, which treat every collision as resisting the flow. Tunnelling between modes gives 31% of it, or 0.56 W/(m K), which is left out of the shares of the heat above. Our own correction for the longest sound waves, which phono3py's mesh samples poorly, gives 10% of the conductivity. In grains of 100 nm, whose walls scatter every phonon, it is 1.66 W/(m K), or 90% as much. That includes 0.56 W/(m K) of tunnelling, which was calculated again with the walls' scattering added to the modes' widths. Of the heat in those grains, tunnelling aside, half is carried below 52 cm⁻¹ and nine tenths below 145, and the lowest three branches carry 58%. With tunnelling, the conductivity within such a grain is 1.79 W/(m K) along a, 1.79 along b and 1.40 along c. Tunnelling isn't calculated again for the mean values without four-phonon scattering and with one isotope of each element, but is held at 0.56 W/(m K).", "By the fitted force constants, the lowest optical mode at Γ is 79 cm⁻¹, moving the atoms mostly perpendicular to c, with 48% of its kinetic energy on F, 28% on Zn and 24% on Co; and the lowest mode of the waves that double the cell, at M, is 28 cm⁻¹, moving the atoms mostly perpendicular to c, with 44% of its kinetic energy on Sr, 30% on F, 14% on Zn and 12% on Co. Under 40 cm⁻¹ the fit can be off by tens of cm⁻¹, and can hide a weak instability. A mode can be low because its atoms are heavy, so these shares needn't show which atom is held most loosely.", "At 600 K its phonons are strongly damped. Heat then also shifts their frequencies, which is left out, and can change the value by a third or more.", "A separate calculation of its harmonic spectrum, by frozen waves, found no imaginary mode at its own wavevectors.", "The remaining notes are on the crystal's structure and ground state.", "The magnetic order is undecided, since the lowest states are too close to rank with confidence."]}, "run_times": {"this_property": ["Drawing of randomly displaced supercells: 2 s on 4 vCPUs (AMD EPYC).", "r²SCAN+U single point, 76 runs (spin-polarised): from 16 s (54 atoms, 4 k-points) to 86 s (90 atoms, 2×2×2 k-mesh) on 16 vCPUs (AMD EPYC), summing to 46 min.", "r²SCAN+U single point, 6 runs (54 atoms, 3 k-points, spin-polarised): 34 to 50 s each on 4 vCPUs (AMD EPYC), summing to 4.3 min.", "PBEsol+U single point, 5 runs (18 atoms, spin-polarised): from 9 s (32 k-points, light settings) to 23 s (196 k-points) on 4 vCPUs (AMD EPYC), summing to 69 s.", "PBEsol+U search for the lowest filling of the orbitals, 2 runs (18 atoms, 12 k-points, spin-polarised, light settings): 5 to 48 s each on 4 vCPUs (AMD EPYC).", "PBEsol+U relaxation (18 atoms, 48 k-points, spin-polarised, 5 steps): 25 s on 4 vCPUs (AMD EPYC).", "PBEsol+U single point with band energies, 2 runs (18 atoms, 196 k-points, spin-polarised): 12 s (bands at 21 k-points) and 14 s (bands at 37 k-points) on 16 vCPUs (AMD EPYC).", "PBEsol+U DFPT permittivity and Born charges with their ground state (18 atoms, 48 k-points, spin-polarised): 94 s on 16 vCPUs (AMD EPYC).", "phono3py and FourPhonon, phonon Boltzmann transport with three-phonon scattering and randomly sampled four-phonon processes, after a fit of force constants to given forces (18 atoms, 405 three-phonon q-points): 3.6 min on 16 vCPUs (AMD EPYC).", "Together these used 14 vCPU-hours."]}}